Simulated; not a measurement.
{"formula": "Mg2Ni2Ge3", "space_group": "C2/m", "property": "optical response and colour of a metal", "method": {"name": "r²SCAN", "program": "dft", "known_error": "In our tests on 21 metals, its reflectance near 633 nm missed the measured one by 4 percentage points in the median, but by 19 to 28 in copper, TiN and AuAl₂, and in an earlier test by 38 in VN."}, "notes": ["The spectrum is that of independent particles, without local fields or spin–orbit coupling. The free electrons' damping isn't calculated, but taken as 0.1 eV. The transitions between bands are smeared by 0.1 eV, and their lifetimes, which would smooth peaks and dips, are left out.", "A reflectance is a flat surface's at normal incidence, and the colour is that of its mirror reflection in daylight. They and ε are means over polarisations. The film is free-standing and has that mean ε, and the sunlight is AM1.5G. The sphere is far smaller than the wavelength, and a value for a range is a mean over photon energy.", "The lowest plasmon is taken as the first energy at which ε₁ rises through zero with an ε₂ under 2, or under 5 if that zero is sharp. The strongest peak of energy loss can lie far higher. Over 8 eV ε₁ often grazes zero, so the plasmon can be many eV wide, and another zero could have counted. Its energy hasn't been tested against measurement."], "values": {"unscreened_plasma_energy_of_free_electrons_eV": 5.51, "least_unscreened_plasma_energy_over_polarisations_eV": 5.38, "polarisation_of_plasmon_and_onset": "none, as they are those of the mean ε", "lowest_plasmon_eV": 16.56, "interband_onset_eV": null, "reflectance_percent": {"450 nm": 51, "550 nm": 53, "633 nm": 56, "650 nm": 56}, "permittivity_at_633_nm": {"ε1": -2.2, "ε2": 20}, "interband_ε2": {"0.5 eV": 51, "0.75 eV": 51, "1 eV": 31, "1.25 eV": 21, "1.5 eV": 19, "2 eV": 19, "3 eV": 15, "5 eV": 9.8}, "plasmonic_quality_−ε1/ε2_at_633_nm": 0.11, "colour_CIELAB": {"L*": 78, "a*": 0, "b*": 2, "C*": 2}, "sunlight_absorbed_by_an_opaque_piece_percent": 39, "daylight_through_a_10_nm_film_percent": 24, "width_of_hyperbolic_range_eV": 0.0, "absorption_of_a_small_sphere_in_water_um2_per_um3": {"400 to 700 nm": 15, "700 to 1350 nm": 5.6}, "mean_interband_ε2_from_800_to_2500_nm": 35}, "structure": {"cell": {"a": 9.495, "b": 3.842, "c": 6.581, "beta": 116.35}, "sites": [["Mg", "4i", 0.3438, 0, 0.1977], ["Ni", "4i", 0.3715, 0, 0.7853], ["Ge", "2a", 0, 0, 0], ["Ge", "4i", 0.1238, 0, 0.4578]], "relaxed_in": "r²SCAN", "starting_structure": "a calculated one from the Alexandria database"}, "ground_state": {"method": "r²SCAN", "program": "dft", "energy_above_hull_meV_per_atom": 93, "magnetic_order": "none"}, "notes_on_the_results": {"notes": ["The free electrons' plasma energy is 5.51 eV (5.7 at 4° from a, 5.4 along b and 5.4 nearly perpendicular to the ab plane). With the transitions between bands, the lowest plasmon lies at 16.56 eV, where the mean ε₁ rises through zero and ε₂, with the free electrons' part, is 0.39.", "Up to 8 eV, the mean ε₂ of the transitions between bands has a local peak of 60 at 0.6 eV. It is already over 1 at 0.3 eV, the lowest energy that is looked at, so no onset is given. A clear window, in which it stays under 1 just above the plasmon, is looked for only where the plasmon lies under 5 eV.", "At 633 nm, depending on the polarisation, the reflectance runs from 54 to 58%, a contrast of 4 points.", "The absorption of a small sphere of it in water has no strong, clear peak between 0.5 and 5 eV, but rises to 54 μm² per μm³ by 5 eV. The sphere's plasmon needs ε₁ near −3.5 and a small ε₂.", "From 2.06 eV to 2.78 eV, ε₁ is negative for one polarisation and positive for another, and that is the widest of several such stretches. But to count as hyperbolic it has to be larger in size than ε₂ in both, and no such range is 0.05 eV wide. Within that stretch it comes nearest at 2.27 eV, where ε is −4.6 + 20i nearly perpendicular to the bc plane and 3.0 + 17i at 4° from c."]}, "run_times": {"this_property": ["r²SCAN single point with independent-particle optics (7 atoms, 525 k-points, 94 bands, k·p interpolation between the k-points): 1.8 min on 4 vCPUs (AMD EPYC)."]}}